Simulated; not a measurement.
{"material": "amorphous Mg₀.₇Ga₀.₃O₁.₁₅ on 3C-SiC", "family": "amorphous insulators on silicon, germanium and other cubic channels", "design": {"channel": "3C-SiC", "host": "Mg", "guest": "Ga", "share": 0.3, "nitrogen": 0}, "what": "one cell of amorphous Mg₀.₇Ga₀.₃O₁.₁₅", "formula": "Ga18Mg42O69", "method": "Quenched from the melt with the learned potential PET-MAD, which also gave the vibrations, and relaxed with its cell in r²SCAN (our DFT code). The gap with vibrations is from one snapshot, so its difference from the gap at rest is noisy. A gap is at Γ. It passes over one filled level for every 20 anions, and up to as many empty ones that are spread over fewer than ten atoms. The optical permittivity is from r²SCAN in VASP.", "check_against_measurements": {"summary": "This method failed its check, against internal photoemission from one group on 12 channels and photoemission from seven groups on silicon. Between channels, a change in the insulator's conduction edge over the channel's valence edge was 0.68 eV off (root mean square), where 0.5 was allowed and predicting no change gives 0.70. A change of insulator was 0.69 eV off for electrons, against 0.64, and 0.87 for holes, against 0.92. Without silica, both were about twice as far off as predicting no change. Against internal photoemission, the conduction edges of insulators other than silica lay 0.5 eV too low on silicon, on average, and 0.5 eV too high on germanium. Barriers for holes were 0.7 eV too high on average, and Al₂O₃'s and HfO₂'s on silicon 0.9 to 2.3 eV too high. Nine of the alloy channels weren't compared, SiGe among them. The channel's gap, which the barrier for electrons subtracts, is unchecked, as are the density, the permittivity and the bonds.", "properties": {}}, "caveats": ["By our own rule, a cell is partly crystallised if its cations' strongest Bragg peak is over half a perfect crystal's. Glassy ones have 0.15 to 0.4 of it, and some lie between.", "The hybrid's gaps of these glasses can miss those of real films by about 2 eV either way. Silica's is 9.9 eV against a measured 8.9 (Afanas'ev and Stesmans, 2000)."], "quench_ps": 14.4, "partly_crystallised": false, "density_g_cm3": 3.631, "optical_permittivity_zz": 3.041, "gap_ev": {"r2scan": 2.755, "hse06": 3.795, "dielectric_dependent_pbe0": 5.282, "dielectric_dependent_pbe0_with_vibrations": 5.151}, "cations": {"Ga": {"anions_around": 4.222, "median_bond_angstrom": 1.868}, "Mg": {"anions_around": 4.452, "median_bond_angstrom": 2.009}}, "largest_force_left_ev_angstrom": 0.024, "structure_from_learned_potential": {"lattice_angstrom": [[11.582, 0.0, 0.0], [0.0, 11.582, 0.0], [0.0, 0.0, 11.582]], "sites_fractional": [["Mg", 0.5274, 0.2505, 0.018], ["Mg", 0.1686, 0.1059, 0.3631], ["Mg", 0.3387, 0.039, 0.9204], ["O", 0.0936, 0.5745, 0.975], ["O", 0.5132, 0.1134, 0.1091], ["Mg", 0.5587, 0.8713, 0.9381], ["Ga", 0.1151, 0.3453, 0.5411], ["O", 0.3021, 0.1741, 0.8177], ["Mg", 0.5121, 0.6973, 0.1642], ["Mg", 0.6825, 0.3145, 0.3787], ["O", 0.8133, 0.7745, 0.7398], ["Mg", 0.7819, 0.0958, 0.2821], ["O", 0.6993, 0.9855, 0.6605], ["O", 0.2602, 0.0834, 0.064], ["Mg", 0.5052, 0.9616, 0.1998], ["O", 0.5894, 0.2153, 0.8654], ["Ga", 0.0879, 0.9452, 0.9277], ["O", 0.0571, 0.7006, 0.4137], ["O", 0.3155, 0.6018, 0.0203], ["O", 0.9906, 0.8169, 0.8857], ["O", 0.48, 0.5296, 0.7004], ["O", 0.9351, 0.8794, 0.5436], ["Mg", 0.6928, 0.8092, 0.6267], ["Ga", 0.9006, 0.7601, 0.4343], ["Mg", 0.1766, 0.6393, 0.1116], ["O", 0.1862, 0.4936, 0.5464], ["O", 0.9949, 0.681, 0.1454], ["Mg", 0.5096, 0.5367, 0.9212], ["O", 0.8031, 0.7314, 0.007], ["Mg", 0.5783, 0.0534, 0.4411], ["O", 0.7022, 0.9701, 0.9283], ["O", 0.0562, 0.9349, 0.0934], ["Mg", 0.4415, 0.2883, 0.8068], ["O", 0.6674, 0.4849, 0.8915], ["O", 0.2385, 0.8932, 0.9181], ["O", 0.5507, 0.2032, 0.3646], ["Mg", 0.8366, 0.3096, 0.1441], ["O", 0.1948, 0.5594, 0.2706], ["O", 0.8103, 0.2106, 0.7939], ["O", 0.0807, 0.174, 0.2041], ["O", 0.4614, 0.961, 0.8302], ["O", 0.4376, 0.3773, 0.9503], ["Ga", 0.6037, 0.4929, 0.6116], ["Mg", 0.8167, 0.7041, 0.1754], ["O", 0.3042, 0.6971, 0.7973], ["O", 0.0915, 0.9666, 0.7489], ["Mg", 0.2237, 0.8353, 0.7564], ["Mg", 0.7011, 0.8686, 0.3309], ["Mg", 0.0256, 0.4244, 0.0301], ["Mg", 0.3567, 0.9672, 0.4386], ["Ga", 0.6436, 0.4601, 0.1477], ["Ga", 0.1078, 0.6329, 0.5592], ["Mg", 0.3245, 0.1518, 0.6403], ["O", 0.9626, 0.6124, 0.6218], ["O", 0.1075, 0.952, 0.326], ["Mg", 0.3629, 0.4499, 0.079], ["O", 0.8954, 0.5732, 0.8758], ["Mg", 0.9931, 0.2922, 0.3164], ["O", 0.6344, 0.3609, 0.5329], ["O", 0.4492, 0.0622, 0.5573], ["Ga", 0.9754, 0.6831, 0.9785], ["O", 0.1355, 0.7717, 0.6279], ["O", 0.873, 0.8237, 0.2898], ["Mg", 0.6851, 0.063, 0.0707], ["Ga", 0.0936, 0.0773, 0.6336], ["O", 0.2477, 0.4284, 0.7827], ["O", 0.8418, 0.1257, 0.1239], ["O", 0.6608, 0.7113, 0.2521], ["Ga", 0.4858, 0.5162, 0.3677], ["Ga", 0.6992, 0.624, 0.3805], ["O", 0.0334, 0.2823, 0.783], ["Ga", 0.8485, 0.6193, 0.7339], ["Mg", 0.2304, 0.5655, 0.8733], ["O", 0.5234, 0.7994, 0.622], ["O", 0.5174, 0.9061, 0.3745], ["O", 0.1571, 0.32, 0.9911], ["O", 0.5698, 0.5993, 0.481], ["Mg", 0.6869, 0.0905, 0.8047], ["Mg", 0.3346, 0.4503, 0.6407], ["O", 0.1688, 0.2231, 0.6267], ["Mg", 0.2495, 0.4036, 0.3253], ["O", 0.7457, 0.0233, 0.4288], ["Mg", 0.8735, 0.4999, 0.5283], ["Ga", 0.8307, 0.0044, 0.5582], ["O", 0.2048, 0.0222, 0.5294], ["Mg", 0.4857, 0.2834, 0.5004], ["Mg", 0.223, 0.9601, 0.1819], ["Mg", 0.1349, 0.867, 0.474], ["O", 0.5259, 0.7084, 0.8948], ["Mg", 0.7226, 0.3252, 0.9026], ["O", 0.675, 0.981, 0.212], ["Ga", 0.1877, 0.2908, 0.829], ["Ga", 0.9905, 0.0782, 0.1099], ["O", 0.408, 0.2977, 0.6423], ["Ga", 0.9397, 0.218, 0.8902], ["O", 0.8871, 0.3329, 0.9838], ["Ga", 0.2081, 0.2235, 0.1059], ["O", 0.5158, 0.5369, 0.1046], ["O", 0.146, 0.2859, 0.3943], ["O", 0.9574, 0.3593, 0.5341], ["O", 0.2997, 0.7975, 0.4419], ["Mg", 0.9862, 0.8269, 0.6995], ["Mg", 0.4764, 0.7593, 0.4583], ["O", 0.6304, 0.4659, 0.3093], ["Mg", 0.3588, 0.7591, 0.9604], ["O", 0.669, 0.3147, 0.0901], ["O", 0.7398, 0.7599, 0.4728], ["O", 0.9424, 0.1115, 0.5919], ["O", 0.3188, 0.3167, 0.1877], ["O", 0.3266, 0.0581, 0.2979], ["Mg", 0.4284, 0.1844, 0.2429], ["O", 0.825, 0.2598, 0.313], ["O", 0.9905, 0.4125, 0.1996], ["O", 0.7527, 0.5343, 0.6433], ["Ga", 0.7619, 0.5788, 0.9678], ["O", 0.8562, 0.5833, 0.3811], ["O", 0.4255, 0.6524, 0.3094], ["Ga", 0.2689, 0.7016, 0.3169], ["Mg", 0.0354, 0.8327, 0.2289], ["Mg", 0.009, 0.5638, 0.2772], ["O", 0.0081, 0.0889, 0.9478], ["O", 0.3897, 0.4096, 0.423], ["Mg", 0.9097, 0.26, 0.6631], ["Mg", 0.5133, 0.9597, 0.6744], ["O", 0.2182, 0.7849, 0.1916], ["Mg", 0.461, 0.6956, 0.7393], ["Mg", 0.8154, 0.8526, 0.8929], ["O", 0.7823, 0.5327, 0.1201], ["O", 0.4665, 0.8411, 0.0844]]}, "structure_after_r2scan": {"lattice_angstrom": [[11.709, 0.027, -0.078], [0.027, 11.361, -0.065], [-0.078, -0.065, 11.62]], "sites_fractional": [["Mg", 0.5274, 0.2491, 0.0136], ["Mg", 0.1693, 0.1088, 0.365], ["Mg", 0.335, 0.0373, 0.921], ["O", 0.0935, 0.5773, 0.975], ["O", 0.5108, 0.1132, 0.1073], ["Mg", 0.5574, 0.8725, 0.9384], ["Ga", 0.116, 0.3472, 0.5428], ["O", 0.3, 0.1718, 0.8165], ["Mg", 0.5123, 0.6962, 0.1636], ["Mg", 0.6817, 0.3078, 0.3804], ["O", 0.8094, 0.7744, 0.7417], ["Mg", 0.7888, 0.0904, 0.2815], ["O", 0.6971, 0.988, 0.6573], ["O", 0.2588, 0.0828, 0.0634], ["Mg", 0.51, 0.9618, 0.1986], ["O", 0.5887, 0.2136, 0.8611], ["Ga", 0.0877, 0.9441, 0.9276], ["O", 0.0541, 0.6998, 0.4159], ["O", 0.3141, 0.6041, 0.0222], ["O", 0.9881, 0.8171, 0.8851], ["O", 0.484, 0.5282, 0.6991], ["O", 0.9321, 0.879, 0.5477], ["Mg", 0.6923, 0.8088, 0.6256], ["Ga", 0.8991, 0.7622, 0.4343], ["Mg", 0.1768, 0.6414, 0.1119], ["O", 0.1885, 0.4953, 0.5469], ["O", 0.9939, 0.682, 0.147], ["Mg", 0.5115, 0.5334, 0.9192], ["O", 0.8036, 0.7337, 0.009], ["Mg", 0.5805, 0.0522, 0.445], ["O", 0.6993, 0.9725, 0.9258], ["O", 0.0573, 0.9336, 0.0937], ["Mg", 0.4393, 0.2856, 0.8035], ["O", 0.6675, 0.4843, 0.8893], ["O", 0.2357, 0.8897, 0.9199], ["O", 0.5484, 0.1994, 0.3635], ["Mg", 0.8379, 0.3118, 0.1449], ["O", 0.1951, 0.5598, 0.2714], ["O", 0.8114, 0.2127, 0.7922], ["O", 0.0823, 0.1757, 0.2028], ["O", 0.4511, 0.9511, 0.8285], ["O", 0.4356, 0.3757, 0.9476], ["Ga", 0.6061, 0.49, 0.6115], ["Mg", 0.8167, 0.7037, 0.1765], ["O", 0.3065, 0.6952, 0.7951], ["O", 0.0922, 0.9672, 0.7506], ["Mg", 0.2286, 0.8386, 0.7551], ["Mg", 0.7005, 0.8684, 0.3307], ["Mg", 0.0248, 0.4259, 0.0308], ["Mg", 0.3595, 0.9682, 0.4364], ["Ga", 0.6444, 0.4572, 0.1474], ["Ga", 0.1067, 0.6335, 0.5602], ["Mg", 0.3187, 0.1488, 0.638], ["O", 0.9637, 0.6186, 0.627], ["O", 0.1059, 0.9542, 0.33], ["Mg", 0.3633, 0.4497, 0.0771], ["O", 0.8934, 0.5708, 0.8785], ["Mg", 0.9926, 0.2939, 0.3174], ["O", 0.632, 0.3526, 0.535], ["O", 0.4497, 0.0636, 0.5571], ["Ga", 0.9737, 0.6845, 0.9803], ["O", 0.1388, 0.7745, 0.6271], ["O", 0.8726, 0.8275, 0.291], ["Mg", 0.6857, 0.0667, 0.0709], ["Ga", 0.0915, 0.0771, 0.6351], ["O", 0.2467, 0.4298, 0.7819], ["O", 0.844, 0.1233, 0.124], ["O", 0.6614, 0.7094, 0.251], ["Ga", 0.4884, 0.5114, 0.366], ["Ga", 0.6993, 0.6222, 0.3796], ["O", 0.0313, 0.2887, 0.7849], ["Ga", 0.8482, 0.6171, 0.7363], ["Mg", 0.2287, 0.5675, 0.8748], ["O", 0.5249, 0.7985, 0.6215], ["O", 0.519, 0.9055, 0.3728], ["O", 0.1562, 0.3221, 0.9899], ["O", 0.5725, 0.5962, 0.4797], ["Mg", 0.6908, 0.0923, 0.8007], ["Mg", 0.3348, 0.4542, 0.6447], ["O", 0.1653, 0.2248, 0.6311], ["Mg", 0.2497, 0.403, 0.3256], ["O", 0.7464, 0.0255, 0.4288], ["Mg", 0.8761, 0.5053, 0.5276], ["Ga", 0.8297, 0.0064, 0.5594], ["O", 0.2078, 0.023, 0.5347], ["Mg", 0.4823, 0.2781, 0.5011], ["Mg", 0.2215, 0.9624, 0.1823], ["Mg", 0.1401, 0.8663, 0.4741], ["O", 0.5268, 0.7066, 0.896], ["Mg", 0.7228, 0.3235, 0.9029], ["O", 0.6771, 0.9805, 0.2097], ["Ga", 0.1861, 0.2913, 0.8274], ["Ga", 0.9916, 0.0796, 0.1082], ["O", 0.4022, 0.2967, 0.6401], ["Ga", 0.9406, 0.2203, 0.8889], ["O", 0.8866, 0.3333, 0.9859], ["Ga", 0.2062, 0.2253, 0.105], ["O", 0.5168, 0.5333, 0.1033], ["O", 0.1456, 0.2868, 0.3961], ["O", 0.9601, 0.3632, 0.5336], ["O", 0.303, 0.7967, 0.4425], ["Mg", 0.9876, 0.8227, 0.6997], ["Mg", 0.479, 0.758, 0.4582], ["O", 0.6316, 0.4612, 0.3084], ["Mg", 0.3603, 0.7602, 0.9589], ["O", 0.6709, 0.3095, 0.0861], ["O", 0.7389, 0.7614, 0.4718], ["O", 0.9417, 0.1138, 0.5944], ["O", 0.3172, 0.3187, 0.1865], ["O", 0.323, 0.0618, 0.2997], ["Mg", 0.426, 0.1853, 0.241], ["O", 0.8255, 0.2593, 0.3133], ["O", 0.9901, 0.4137, 0.2001], ["O", 0.7554, 0.5307, 0.6414], ["Ga", 0.7612, 0.5788, 0.9682], ["O", 0.8561, 0.5845, 0.3807], ["O", 0.4282, 0.65, 0.3077], ["Ga", 0.2738, 0.7002, 0.3158], ["Mg", 0.0337, 0.8354, 0.231], ["Mg", 0.0125, 0.5665, 0.2787], ["O", 0.0072, 0.0891, 0.9474], ["O", 0.3911, 0.4064, 0.4189], ["Mg", 0.9101, 0.2666, 0.6636], ["Mg", 0.5111, 0.9605, 0.6763], ["O", 0.2188, 0.7868, 0.1952], ["Mg", 0.4625, 0.6968, 0.7402], ["Mg", 0.8146, 0.8545, 0.894], ["O", 0.7807, 0.5307, 0.1195], ["O", 0.4672, 0.8413, 0.0836]]}, "run_times": ["r²SCAN and HSE06 on the channel's crystal in our DFT code (8 atoms): 9 s on 16 vCPUs (AMD EPYC).", "melt, quench and vibrations of the glass with PET-MAD, 6 runs (129 atoms): 2,548 to 2,621 s each on 4 vCPUs (AMD EPYC).", "r²SCAN relaxation of the glass in our DFT code, 6 runs (129 atoms): 105 to 604 s each on 16 vCPUs (AMD EPYC, Intel Xeon).", "levels of the glass in our DFT code, once with HSE06 and twice with dielectric-dependent PBE0, 6 runs (129 atoms): 422 to 652 s each on 16 vCPUs (AMD EPYC, Intel Xeon).", "melt and quench of the insulator on the channel with PET-MAD, 10 runs (251 atoms): 547 to 1,607 s each on 16 vCPUs (AMD EPYC, Intel Xeon).", "r²SCAN relaxation of the stack in our DFT code, 10 runs (251 atoms): 83 to 375 s each on 16 vCPUs (AMD EPYC, Intel Xeon)."]}